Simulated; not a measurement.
{"formula": "Fr2SeBr4", "space_group": "I4/mmm", "property": "spin–orbit splittings at the band edges", "method": {"name": "r²SCAN with spin–orbit coupling", "program": "dft", "known_error": "In our tests on 11 semiconductors with no atom heavier than tellurium, r²SCAN's split-off energies were typically 5% under the measured ones (in Carrier and Wei, arXiv:cond-mat/0403409), while its gaps are usually too narrow, and its spin splittings have had only one test against measurement (Sakano et al., arXiv:1205.3005)."}, "notes": ["The bands, and so the gap, were made self-consistent with spin–orbit coupling, with no atom moved.", "The crystal has an inversion, which with time reversal keeps every level twofold, so no band's spins are split.", "Coordinates of k are in the reciprocal axes of the conventional cell.", "The remaining notes are on the crystal's structure and ground state.", "Nearly all the compounds of Fr from which the hull is built are copies of like elements' compounds, so a missing competing phase is likelier than usual.", "The gap of a halide in r²SCAN+rVV10 is typically 25 to 35% too narrow, by our tests."], "values": {"r²SCAN_gap_without_the_coupling_eV": 2.13, "r²SCAN_gap_with_the_coupling_eV": 2.12, "valence_top_at": "zone-boundary point k = (0.5, 0.5, 0.5)", "conduction_bottom_at": "near k = (0.51, 0, 0.01)", "valence_spin_splitting_meV": 0, "valence_spin_splitting_coefficient_α_eV_Å": 0, "conduction_spin_splitting_meV": 0, "conduction_spin_splitting_coefficient_α_eV_Å": 0}, "structure": {"cell": {"a": 7.776, "c": 10.009}, "sites": [["Fr", "4d", 0, 0.5, 0.25], ["Se", "2a", 0, 0, 0], ["Br", "8h", 0.2384, 0.2384, 0]], "relaxed_in": "r²SCAN+rVV10", "starting_structure": "a guess, made by putting other elements into another crystal's structure, with its cell estimated from like compounds, by learned potentials and a fit to DFT's volumes"}, "ground_state": {"method": "r²SCAN+rVV10", "program": "dft", "energy_above_hull_meV_per_atom": 65, "magnetic_order": "none"}, "notes_on_the_results": {"notes": ["Without the coupling, neither edge is a threefold level that lies clear of the other bands, so no split-off energy is given."]}, "run_times": {"this_property": ["r²SCAN single point, 2 runs (7 atoms): 11 s (3×3×3 k-mesh) and 19 s (5×5×5 k-mesh) on 4 vCPUs (Intel Xeon).", "r²SCAN single point with band energies, 2 runs (7 atoms, 3×3×3 k-mesh): 17 s (bands at 20 k-points) and 24 s (bands at 39 k-points) on 4 vCPUs (Intel Xeon).", "r²SCAN+SOC single point with band energies (7 atoms, 3×3×3 k-mesh, with a search for the band edges over many further k-points): 1.7 min on 16 vCPUs (Intel Xeon).", "Together these used 31 vCPU-minutes."]}}